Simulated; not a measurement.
{"formula": "MgAl2Te3Se", "space_group": "P1", "property": "large polarons", "method": {"name": "r²SCAN+rVV10, by Fröhlich's model and Feynman's solution of it, from the band masses, the Born charges and the vibrations at Γ, with the response to a field in r²SCAN", "program": "dft", "known_error": "In our tests on six simple semiconductors and halides, the electrons' coupling lay within 20% of the value that follows from measurements in five (listed by Devreese, arXiv:cond-mat/0004497) and was half of it in CuCl (whose measured phonon we took from memory), and holes, edges of d or f bands and compounds of Pb, Bi or Po weren't tested."}, "notes": ["Spin–orbit coupling is left out. Where an edge is made of the levels of Te or Se, other than s levels, it can change that carrier's mass severalfold, and the other values change with the mass.", "Masses are in electron masses, at the polar phonons' energy from each band edge, and α is the Fröhlich coupling. The model leaves out short-range forces, which can trap a carrier whatever its α.", "Here k is in the reciprocal vectors of the cell that is given.", "The remaining notes are on the crystal's structure and ground state.", "The gap in r²SCAN+rVV10 is typically 20 to 30% too narrow, by our tests.", "With spin–orbit coupling a gap in r²SCAN+rVV10 is usually too narrow, so it needn't be nearer the real one than the gap without."], "caution": "Some of these results are doubtful; see the notes after them.", "structure": {"cell": {"a": 6.065, "b": 6.126, "c": 7.12, "alpha": 115.15, "beta": 113.92, "gamma": 90.99}, "sites": [["Mg", "1a", 0, 0, 0], ["Al", "1a", 0.5259, 0.5261, 0.0039], ["Al", "1a", 0.7603, 0.286, 0.5198], ["Te", "1a", 0.1463, 0.1438, 0.7357], ["Te", "1a", 0.4037, 0.8854, 0.2825], ["Te", "1a", 0.9043, 0.4293, 0.2813], ["Se", "1a", 0.6249, 0.6222, 0.7473]], "relaxed_in": "r²SCAN+rVV10", "starting_structure": "a calculated one from the Open Quantum Materials Database"}, "values": {"electron_frohlich_coupling": 0.606, "electron_polaron_binding_meV": 22, "electron_polaron_mass_m_e": 0.48, "hole_frohlich_coupling": null, "hole_polaron_binding_meV": null, "hole_polaron_mass_m_e": null, "mean_longitudinal_polar_phonon_meV": 36}, "ground_state": {"method": "r²SCAN+rVV10", "program": "dft", "energy_above_hull_meV_per_atom": 10, "magnetic_order": "none"}, "notes_on_the_results": {"notes": ["ε∞ is 6.04 and ε₀ is 8.34, and 1/ε∞ − 1/ε₀, as a mean over directions, is 0.0457. The longitudinal polar modes that screen most lie between 31 and 45 meV.", "Electrons, at Γ: the conductivity mass is 0.42, and α uses ⟨√m⟩² = 0.45. Summed over the polar modes, α is 0.61, and with a mean phonon of 36 meV the length √(ħ/2mω) is 15.2 Å. The polaron is bound by 22.3 meV, and its mass is 0.48. By direction and band, the masses run from about 0.26 to 0.85 or more, so one mass stands for them only roughly. Another valley at a point near k = (0.01, 0.05, 0.46), 0.12 eV further from the gap, is left out.", "Holes, at a point near k = (0.28, −0.05, 0.16): the conductivity mass is 0.78, and α uses ⟨√m⟩² = 1.1. Summed over the polar modes, α is 0.94, and with a mean phonon of 36 meV the length √(ħ/2mω) is 9.9 Å. The polaron is bound by 34.5 meV, and its mass is 0.98. With the band's anisotropy, the coupling is taken to add to the polaron's mass as α = 1.31 would in a round band. By direction and band, the masses run from about 0.32 to 4.1 or more, so one mass stands for them only roughly. None of these numbers for the holes counts as a value, since in r²SCAN+rVV10 another valley at a point near k = (0.05, −0.24, 0.31), or a flat stretch of the band, lies within 0.05 eV of their edge, and the model leaves that out."]}, "run_times": {"this_property": ["r²SCAN+rVV10 finite-difference Γ-point phonons with their ground state (7 atoms, 96 k-points): 2.2 min on 16 vCPUs (AMD EPYC).", "r²SCAN DFPT permittivity and Born charges with their ground state (7 atoms, 96 k-points, further k-points of its own for the field's response): 24 s on 16 vCPUs (AMD EPYC).", "r²SCAN+rVV10 single point with band energies, 3 runs (7 atoms, 48 k-points): from 12 s (bands at 393 k-points) to 22 s (bands at 189 k-points) on 16 vCPUs, summing to 49 s.", "r²SCAN+rVV10 single point with band energies, 6 runs (7 atoms, 48 k-points): from 8 s (bands at 1 k-point) to 17 s (bands at 59 k-points) on 4 vCPUs (AMD EPYC), summing to 68 s.", "Together these used 59 vCPU-minutes."]}}